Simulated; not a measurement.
{"formula": "LiTaF6", "space_group": "R-3", "property": "point defect", "of": {"defect": "W on Ta's site"}, "method": {"name": "r²SCAN supercell at one k-point, searched from several starting structures in PBEsol, corrected for its size, and set against HSE06's band edges", "program": "VASP 6.6.1, with our DFT code for the band edges and the permittivity, and pydefect 0.10.1 for the correction"}, "notes": ["Charges from +1 to −3 were calculated, in a supercell of 64 atoms whose images lie 10.4 Å apart. There, at one mean-value k-point, away from Γ, VASP relaxed 18 defect structures with PBEsol, and then, with r²SCAN, the best at each charge that the defect held. A relaxation stops, often at its first step in the second functional, once it is predicted to gain under 4 meV more in the first or 8 meV in the second, and that gain is counted. One that runs out of steps may have up to 50 meV left. The size correction (after Kumagai and Oba) uses a static permittivity of 6.0 to 6.3 by axis.", "The band edges are HSE06's, by our DFT code, 8.6 eV apart. Aligned by the mean electrostatic potential, HSE06's valence-band top lies 1.07 eV below r²SCAN's, and its conduction-band bottom 0.47 eV above r²SCAN's, whose gap is 7.08 eV with the supercell's settings. These values leave out spin–orbit coupling, which narrows the ground state's gap by 0.15 eV. Unless it is said below, a deep level stays put while those edges move, so its depth changes by that edge's shift.", "Only the nearest neighbours are listed, so longer bonds may be left out.", "Spin–orbit coupling is left out, though it is strong in the 5d shell of W, so any level or spin that involves that shell is less sure.", "The remaining notes are on the crystal's structure and ground state.", "The gap of a halide in r²SCAN is typically 25 to 35% too narrow, by our tests.", "With spin–orbit coupling a gap in r²SCAN is usually too narrow, so it needn't be nearer the real one than the gap without."], "caution": "Some of these results are doubtful; see the notes after them.", "structure": {"cell": {"a": 5.205, "c": 13.618}, "sites": [["Li", "3a", 0, 0, 0], ["Ta", "3b", 0, 0, 0.5], ["F", "18f", 0.0088, 0.4023, 0.2475]], "relaxed_in": "r²SCAN", "starting_structure": "a calculated one from the Materials Project"}, "values": {"stable_charges": null, "transition_levels": null}, "ground_state": {"method": "r²SCAN", "program": "our DFT code", "energy_above_hull_meV_per_atom": 0, "magnetic_order": "none"}, "notes_on_the_results": {"notes": ["The defect's levels aren't settled, since at a charge of −1 and −2 a run didn't finish or didn't settle.", "The study goes on without counting those runs of the defect, so none of the numbers below is settled. That leaves no calculated state at a charge of −1 and −2, though one there may be stable. It may lie far lower, so any formation energy below may be far too high, and any charge beyond those that were calculated is a guess. As the Fermi level rises through the gap, the defect's charge goes from +1 to 0. (+1/0) lies 5.13 eV above the valence-band top and 3.48 eV below the conduction-band bottom. A missing state could only deepen the donor level.", "At a charge of +1, it has 6 F at 1.85 Å, where Ta had 6 F at 1.91 Å. At a charge of 0, with one unpaired electron and 87% of the atoms' spin on one W, it has 6 F at 1.89 to 1.91 Å, where Ta had 6 F at 1.91 Å.", "Formation energy, not settled: −0.59 eV with the Fermi level in mid-gap (−4.90 eV at the valence-band top and 0.23 eV at the conduction-band bottom), under the conditions of growth that favour the defect most, with chemical potentials, counted from the elements at 0 K, of 0.00 eV for W and −4.57 eV for Ta, in equilibrium with solid LiWF₆ from OQMD. Where the energy is below zero, the defect would form until it had moved the Fermi level.", "At a charge of 0 the defect can capture a hole from the valence-band top, which frees 5.13 eV. Its luminescence isn't settled, since its levels aren't, so these numbers are only for information. The atoms then move, by 2.1 amu^½ Å in mass-weighted distance, and give 1.41 eV to phonons, so the emission peaks at 3.72 eV. Of that relaxation, 0.68 eV is the correction for the cell's size, mostly for the ions' polarisation beyond it. The motion and its forces are only those within the cell. By the forces that set off that motion, the phonons' mean energy is 73 meV, and so the Huang–Rhys factor is 19. That makes the band 0.76 eV wide at half its height in the cold, and 0.80 eV at 300 K. The two states' parabolas cross 2.4 eV up, which is the classical barrier to capture without light. Any error in HSE06's gap passes into these energies.", "At a charge of −1, −2 and −3 at least one starting structure didn't settle, or rearranged the whole cell, and is left out. Where W has a partly filled d or f shell, its levels are less sure, since r²SCAN misplaces such a shell."], "on_the_method": {"known_error": "Twenty donors' levels were 0.15 eV from measured ones on average, but the seven deeper than 0.1 eV were 0.4 off and the worst 1.4; formation energies were 0.5 eV off for Schottky and Frenkel pairs, nearly all in halides, and a like calculation of neutral oxygen vacancies was 0.8 eV off."}}, "run_times": {"this_property": ["Our DFT code, r²SCAN single point (8 atoms, 98 k-points): 5 s on 4 vCPUs (AMD EPYC).", "Our DFT code, HSE06 single point with band energies (8 atoms, 4×4×4 k-mesh, bands at 1 k-point): 12 s on 16 vCPUs (AMD EPYC).", "Our DFT code, r²SCAN single point with band energies (8 atoms, 6×6×6 k-mesh, bands at 4 k-points): 6 s on 4 vCPUs (AMD EPYC).", "Our DFT code, r²SCAN DFPT Γ-point phonons, permittivity and Born charges with their ground state (8 atoms, 98 k-points, further k-points of its own for the field's response): 13 s on 16 vCPUs (AMD EPYC).", "pydefect, finite-size charge corrections, 12 runs: 2 to 3 s each on 4 vCPUs, summing to 30 s.", "Its runs, timed or not, include those on the perfect crystal, and any on an element, but not those behind its hull of competing phases."]}}